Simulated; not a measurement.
{"material": "amorphous In₂Ti₂O₇ on 4H-SiC", "family": "amorphous insulators on GaN and silicon carbide", "design": {"channel": "4H-SiC", "host": "Ti", "guest": "In", "share": 0.5, "nitrogen": 0}, "what": "one periodic stack of amorphous In₂Ti₂O₇ and 4H-SiC(0001), with two interfaces", "formula": "In18Ti18C120H24O75Si120", "method": "Quenched from the melt with the learned potential PET-MAD, and partly relaxed in r²SCAN with the channel's inner planes held. The barriers use this stack's line-up, HSE06 edges for the channel, and dielectric-dependent PBE0 edges for the vibrating glass. The channel is two mirrored halves, whose backs are capped with hydrogen and face each other across a gap.", "check_against_measurements": {"summary": "Barriers for holes were compared with 18 photoemission values from three groups, mostly of simple oxides on GaN. A change of insulator within one group's values was 0.63 eV off, against 1.03 eV for predicting no change, but among the metal oxides alone it was hardly better than predicting no change. Barriers for electrons failed the same check (1.6 eV off, no better than no change), and oxynitrides, the interface's own dipole and the other properties are unchecked.", "properties": {"barrier for holes": {"bar": "missed, with an error in a change of 0.63 eV, where 0.5 was allowed and predicting no change gives 1.03", "least_change_taken_as_resolved": "0.65 eV"}}, "failed": {"barrier for electrons": "an error in a change of 1.63 eV, against a bar of 0.50 and 1.60 for predicting no change"}}, "known_limit": "Against 12 measured cases on GaN and SiC, ten of this method's conduction edges were within about 0.8 eV, as often high as low. MgO's was about 3 eV too low, and that of an oxide of Al and Ti 1.5 eV too high. So a change in the barrier for electrons between insulators was no better than predicting none.", "caveats": ["By our own rule, a cell is partly crystallised if its cations' strongest Bragg peak is over half a perfect crystal's. Glassy ones have 0.15 to 0.4 of it, and some lie between.", "The hybrid's gaps of these glasses can miss those of real films by about 2 eV either way. Silica's is 9.9 eV against a measured 8.9 (Afanas'ev and Stesmans, 2000), and MgO's barriers on GaN are 2.3 eV for holes and 0.1 for electrons, against a measured 1.2 and 2.8 (Supardan and colleagues, 2019)."], "quench_ps": 13.8, "partly_crystallised": false, "strongest_bragg_peak_of_the_cations": 0.283, "barriers_ev": {"electrons": -0.932, "holes": 2.196}, "r2scan_gap_at_one_k_point_ev": 1.597, "largest_force_left_ev_angstrom": 1.158, "structure_from_learned_potential": {"lattice_angstrom": [[9.228, 5.328, 0.0], [-9.228, 5.328, 0.0], [0.0, 0.0, 43.941]], "sites_fractional": [["Si", 0.9945, 0.5055, 0.625], ["Si", 0.1657, 0.8386, 0.6258], ["Si", 0.995, 0.0011, 0.6242], ["Si", 0.1631, 0.3352, 0.6249], ["Si", 0.3276, 0.666, 0.6242], ["Si", 0.331, 0.1728, 0.624], ["Si", 0.5014, 0.5065, 0.622], ["Si", 0.6675, 0.8377, 0.6241], ["Si", 0.4968, 0.0044, 0.624], ["Si", 0.666, 0.3344, 0.623], ["Si", 0.8302, 0.6706, 0.6216], ["Si", 0.8264, 0.1674, 0.6249], ["C", 0.1635, 0.6699, 0.6105], ["C", 0.3304, 0.0042, 0.61], ["C", 0.1627, 0.1688, 0.6101], ["C", 0.3301, 0.5011, 0.6095], ["C", 0.4969, 0.8345, 0.6108], ["C", 0.499, 0.3368, 0.6093], ["C", 0.6659, 0.6724, 0.6079], ["C", 0.8314, 0.0038, 0.6095], ["C", 0.6635, 0.1676, 0.6086], ["C", 0.831, 0.5028, 0.6089], ["C", 0.9999, 0.8371, 0.6095], ["C", 0.9963, 0.337, 0.6113], ["Si", 0.166, 0.6673, 0.5671], ["Si", 0.3326, 0.0006, 0.5669], ["Si", 0.1658, 0.167, 0.5668], ["Si", 0.3323, 0.4999, 0.5665], ["Si", 0.4995, 0.8334, 0.5671], ["Si", 0.4998, 0.3335, 0.5664], ["Si", 0.6666, 0.6679, 0.5658], ["Si", 0.8329, 0.0007, 0.5667], ["Si", 0.6661, 0.1665, 0.5663], ["Si", 0.8332, 0.5002, 0.5662], ["Si", 0.0006, 0.8344, 0.5666], ["Si", 0.9992, 0.334, 0.5673], ["C", 0.1667, 0.5, 0.5522], ["C", 0.3333, 0.8333, 0.5522], ["C", 0.1667, 1.0, 0.5522], ["C", 0.3333, 0.3333, 0.5522], ["C", 0.5, 0.6667, 0.5522], ["C", 0.5, 0.1667, 0.5522], ["C", 0.6667, 0.5, 0.5522], ["C", 0.8333, 0.8333, 0.5522], ["C", 0.6667, 1.0, 0.5522], ["C", 0.8333, 0.3333, 0.5522], ["C", 0.0, 0.6667, 0.5522], ["C", 0.0, 0.1667, 0.5522], ["Si", 0.1667, 0.5, 0.5091], ["Si", 0.3333, 0.8333, 0.5091], ["Si", 0.1667, 1.0, 0.5091], ["Si", 0.3333, 0.3333, 0.5091], ["Si", 0.5, 0.6667, 0.5091], ["Si", 0.5, 0.1667, 0.5091], ["Si", 0.6667, 0.5, 0.5091], ["Si", 0.8333, 0.8333, 0.5091], ["Si", 0.6667, 1.0, 0.5091], ["Si", 0.8333, 0.3333, 0.5091], ["Si", 0.0, 0.6667, 0.5091], ["Si", 0.0, 0.1667, 0.5091], ["C", 0.1667, 0.6667, 0.4947], ["C", 0.3333, 0.0, 0.4947], ["C", 0.1667, 0.1667, 0.4947], ["C", 0.3333, 0.5, 0.4947], ["C", 0.5, 0.8333, 0.4947], ["C", 0.5, 0.3333, 0.4947], ["C", 0.6667, 0.6667, 0.4947], ["C", 0.8333, 0.0, 0.4947], ["C", 0.6667, 0.1667, 0.4947], ["C", 0.8333, 0.5, 0.4947], ["C", 0.0, 0.8333, 0.4947], ["C", 0.0, 0.3333, 0.4947], ["Si", 0.1667, 0.6667, 0.4517], ["Si", 0.3333, 0.0, 0.4517], ["Si", 0.1667, 0.1667, 0.4517], ["Si", 0.3333, 0.5, 0.4517], ["Si", 0.5, 0.8333, 0.4517], ["Si", 0.5, 0.3333, 0.4517], ["Si", 0.6667, 0.6667, 0.4517], ["Si", 0.8333, 0.0, 0.4517], ["Si", 0.6667, 0.1667, 0.4517], ["Si", 0.8333, 0.5, 0.4517], ["Si", 0.0, 0.8333, 0.4517], ["Si", 0.0, 0.3333, 0.4517], ["C", 1.0, 0.5, 0.4376], ["C", 0.1667, 0.8333, 0.4376], ["C", 0.0, 0.0, 0.4376], ["C", 0.1667, 0.3333, 0.4376], ["C", 0.3333, 0.6667, 0.4376], ["C", 0.3333, 0.1667, 0.4376], ["C", 0.5, 0.5, 0.4376], ["C", 0.6667, 0.8333, 0.4376], ["C", 0.5, 1.0, 0.4376], ["C", 0.6667, 0.3333, 0.4376], ["C", 0.8333, 0.6667, 0.4376], ["C", 0.8333, 0.1667, 0.4376], ["Si", 1.0, 0.5, 0.3945], ["Si", 0.1667, 0.8333, 0.3945], ["Si", 0.0, 0.0, 0.3945], ["Si", 0.1667, 0.3333, 0.3945], ["Si", 0.3333, 0.6667, 0.3945], ["Si", 0.3333, 0.1667, 0.3945], ["Si", 0.5, 0.5, 0.3945], ["Si", 0.6667, 0.8333, 0.3945], ["Si", 0.5, 1.0, 0.3945], ["Si", 0.6667, 0.3333, 0.3945], ["Si", 0.8333, 0.6667, 0.3945], ["Si", 0.8333, 0.1667, 0.3945], ["C", 0.1667, 0.6667, 0.3801], ["C", 0.3333, 0.0, 0.3801], ["C", 0.1667, 0.1667, 0.3801], ["C", 0.3333, 0.5, 0.3801], ["C", 0.5, 0.8333, 0.3801], ["C", 0.5, 0.3333, 0.3801], ["C", 0.6667, 0.6667, 0.3801], ["C", 0.8333, 0.0, 0.3801], ["C", 0.6667, 0.1667, 0.3801], ["C", 0.8333, 0.5, 0.3801], ["C", 0.0, 0.8333, 0.3801], ["C", 0.0, 0.3333, 0.3801], ["H", 0.1667, 0.6667, 0.3558], ["H", 0.3333, 0.0, 0.3558], ["H", 0.1667, 0.1667, 0.3558], ["H", 0.3333, 0.5, 0.3558], ["H", 0.5, 0.8333, 0.3558], ["H", 0.5, 0.3333, 0.3558], ["H", 0.6667, 0.6667, 0.3558], ["H", 0.8333, 0.0, 0.3558], ["H", 0.6667, 0.1667, 0.3558], ["H", 0.8333, 0.5, 0.3558], ["H", 0.0, 0.8333, 0.3558], ["H", 0.0, 0.3333, 0.3558], ["Si", 0.0034, 0.5039, 0.0005], ["Si", 0.1684, 0.8313, 0.9988], ["Si", 0.0044, 0.0029, 0.9988], ["Si", 0.1692, 0.3348, 0.9984], ["Si", 0.3331, 0.6679, 0.9997], ["Si", 0.3353, 0.168, 0.0001], ["Si", 0.5011, 0.5029, 0.0016], ["Si", 0.6682, 0.8364, 0.9991], ["Si", 0.4984, 0.9997, 0.9984], ["Si", 0.6688, 0.3351, 0.0015], ["Si", 0.8332, 0.6707, 0.0007], ["Si", 0.8362, 0.1687, 0.9982], ["C", 0.1683, 0.6679, 0.0147], ["C", 0.3334, 0.0, 0.0136], ["C", 0.1693, 0.1691, 0.014], ["C", 0.3335, 0.5017, 0.0141], ["C", 0.5008, 0.8349, 0.0135], ["C", 0.5017, 0.3348, 0.0148], ["C", 0.6669, 0.6704, 0.0149], ["C", 0.8358, 0.0025, 0.0132], ["C", 0.6677, 0.1664, 0.013], ["C", 0.8353, 0.5028, 0.0146], ["C", 0.003, 0.835, 0.0134], ["C", 0.0013, 0.3344, 0.0133], ["Si", 0.167, 0.667, 0.0574], ["Si", 0.333, 0.9997, 0.0568], ["Si", 0.167, 0.1671, 0.0569], ["Si", 0.333, 0.5002, 0.0571], ["Si", 0.5001, 0.8336, 0.0568], ["Si", 0.5001, 0.3333, 0.0576], ["Si", 0.6667, 0.6677, 0.0575], ["Si", 0.8338, 0.0007, 0.0566], ["Si", 0.6668, 0.1662, 0.0568], ["Si", 0.8338, 0.5006, 0.0575], ["Si", 0.0009, 0.8339, 0.0568], ["Si", 0.0002, 0.3331, 0.0567], ["C", 0.1667, 0.5, 0.0715], ["C", 0.3333, 0.8333, 0.0715], ["C", 0.1667, 1.0, 0.0715], ["C", 0.3333, 0.3333, 0.0715], ["C", 0.5, 0.6667, 0.0715], ["C", 0.5, 0.1667, 0.0715], ["C", 0.6667, 0.5, 0.0715], ["C", 0.8333, 0.8333, 0.0715], ["C", 0.6667, 1.0, 0.0715], ["C", 0.8333, 0.3333, 0.0715], ["C", 0.0, 0.6667, 0.0715], ["C", 0.0, 0.1667, 0.0715], ["Si", 0.1667, 0.5, 0.1146], ["Si", 0.3333, 0.8333, 0.1146], ["Si", 0.1667, 1.0, 0.1146], ["Si", 0.3333, 0.3333, 0.1146], ["Si", 0.5, 0.6667, 0.1146], ["Si", 0.5, 0.1667, 0.1146], ["Si", 0.6667, 0.5, 0.1146], ["Si", 0.8333, 0.8333, 0.1146], ["Si", 0.6667, 1.0, 0.1146], ["Si", 0.8333, 0.3333, 0.1146], ["Si", 0.0, 0.6667, 0.1146], ["Si", 0.0, 0.1667, 0.1146], ["C", 0.1667, 0.6667, 0.129], ["C", 0.3333, 0.0, 0.129], ["C", 0.1667, 0.1667, 0.129], ["C", 0.3333, 0.5, 0.129], ["C", 0.5, 0.8333, 0.129], ["C", 0.5, 0.3333, 0.129], ["C", 0.6667, 0.6667, 0.129], ["C", 0.8333, 0.0, 0.129], ["C", 0.6667, 0.1667, 0.129], ["C", 0.8333, 0.5, 0.129], ["C", 0.0, 0.8333, 0.129], ["C", 0.0, 0.3333, 0.129], ["Si", 0.1667, 0.6667, 0.1719], ["Si", 0.3333, 0.0, 0.1719], ["Si", 0.1667, 0.1667, 0.1719], ["Si", 0.3333, 0.5, 0.1719], ["Si", 0.5, 0.8333, 0.1719], ["Si", 0.5, 0.3333, 0.1719], ["Si", 0.6667, 0.6667, 0.1719], ["Si", 0.8333, 0.0, 0.1719], ["Si", 0.6667, 0.1667, 0.1719], ["Si", 0.8333, 0.5, 0.1719], ["Si", 0.0, 0.8333, 0.1719], ["Si", 0.0, 0.3333, 0.1719], ["C", 1.0, 0.5, 0.1861], ["C", 0.1667, 0.8333, 0.1861], ["C", 0.0, 0.0, 0.1861], ["C", 0.1667, 0.3333, 0.1861], ["C", 0.3333, 0.6667, 0.1861], ["C", 0.3333, 0.1667, 0.1861], ["C", 0.5, 0.5, 0.1861], ["C", 0.6667, 0.8333, 0.1861], ["C", 0.5, 1.0, 0.1861], ["C", 0.6667, 0.3333, 0.1861], ["C", 0.8333, 0.6667, 0.1861], ["C", 0.8333, 0.1667, 0.1861], ["Si", 1.0, 0.5, 0.2292], ["Si", 0.1667, 0.8333, 0.2292], ["Si", 0.0, 0.0, 0.2292], ["Si", 0.1667, 0.3333, 0.2292], ["Si", 0.3333, 0.6667, 0.2292], ["Si", 0.3333, 0.1667, 0.2292], ["Si", 0.5, 0.5, 0.2292], ["Si", 0.6667, 0.8333, 0.2292], ["Si", 0.5, 1.0, 0.2292], ["Si", 0.6667, 0.3333, 0.2292], ["Si", 0.8333, 0.6667, 0.2292], ["Si", 0.8333, 0.1667, 0.2292], ["C", 0.1667, 0.6667, 0.2436], ["C", 0.3333, 0.0, 0.2436], ["C", 0.1667, 0.1667, 0.2436], ["C", 0.3333, 0.5, 0.2436], ["C", 0.5, 0.8333, 0.2436], ["C", 0.5, 0.3333, 0.2436], ["C", 0.6667, 0.6667, 0.2436], ["C", 0.8333, 0.0, 0.2436], ["C", 0.6667, 0.1667, 0.2436], ["C", 0.8333, 0.5, 0.2436], ["C", 0.0, 0.8333, 0.2436], ["C", 0.0, 0.3333, 0.2436], ["H", 0.1667, 0.6667, 0.2679], ["H", 0.3333, 0.0, 0.2679], ["H", 0.1667, 0.1667, 0.2679], ["H", 0.3333, 0.5, 0.2679], ["H", 0.5, 0.8333, 0.2679], ["H", 0.5, 0.3333, 0.2679], ["H", 0.6667, 0.6667, 0.2679], ["H", 0.8333, 0.0, 0.2679], ["H", 0.6667, 0.1667, 0.2679], ["H", 0.8333, 0.5, 0.2679], ["H", 0.0, 0.8333, 0.2679], ["H", 0.0, 0.3333, 0.2679], ["In", 0.7543, 0.4004, 0.7516], ["O", 0.8279, 0.6735, 0.6586], ["O", 0.8061, 0.5749, 0.8572], ["O", 0.1685, 0.8434, 0.663], ["O", 0.0152, 0.7196, 0.816], ["In", 0.4811, 0.6643, 0.6896], ["Ti", 0.8743, 0.9639, 0.8667], ["O", 0.1483, 0.7624, 0.9043], ["O", 0.6934, 0.9515, 0.902], ["O", 0.0275, 0.972, 0.8437], ["O", 0.9638, 0.1423, 0.8868], ["O", 0.186, 0.2623, 0.8357], ["Ti", 0.6356, 0.867, 0.8191], ["O", 0.6699, 0.7482, 0.713], ["O", 0.4872, 0.8381, 0.7825], ["O", 0.7347, 0.1192, 0.7724], ["Ti", 0.1388, 0.9199, 0.821], ["O", 0.8215, 0.6179, 0.7678], ["O", 0.7083, 0.7939, 0.8479], ["O", 0.941, 0.7923, 0.7105], ["O", 0.3745, 0.4171, 0.7076], ["O", 0.2633, 0.2632, 0.7719], ["O", 0.6715, 0.3313, 0.66], ["O", 0.2418, 0.1131, 0.9044], ["O", 0.0563, 0.4644, 0.9098], ["In", 0.5243, 0.3628, 0.6868], ["O", 0.1706, 0.6859, 0.7774], ["O", 0.433, 0.9625, 0.8995], ["O", 0.1748, 0.3388, 0.9615], ["O", 0.2047, 0.1155, 0.718], ["O", 0.6062, 0.9941, 0.7147], ["In", 0.8638, 0.0038, 0.9332], ["Ti", 0.3469, 0.6587, 0.7658], ["Ti", 0.8874, 0.6111, 0.6916], ["O", 0.3192, 0.0782, 0.8017], ["In", 0.5144, 0.0186, 0.7548], ["O", 0.9841, 0.2158, 0.7806], ["Ti", 0.515, 0.2533, 0.8111], ["O", 0.8929, 0.864, 0.899], ["O", 0.7763, 0.0506, 0.834], ["In", 0.0497, 0.7562, 0.752], ["O", 0.4943, 0.0159, 0.661], ["In", 0.781, 0.6537, 0.8164], ["O", 0.5522, 0.2302, 0.7693], ["O", 0.3431, 0.171, 0.9626], ["In", 0.0896, 0.3673, 0.8724], ["O", 0.6707, 0.8459, 0.9615], ["O", 0.4525, 0.5746, 0.7655], ["In", 0.137, 0.5253, 0.6957], ["In", 0.3086, 0.0097, 0.6914], ["In", 0.9445, 0.707, 0.8908], ["O", 0.4876, 0.9943, 0.961], ["In", 0.8539, 0.3432, 0.9328], ["O", 0.5132, 0.1813, 0.7079], ["Ti", 0.8918, 0.1799, 0.7407], ["O", 0.9863, 0.5206, 0.6628], ["O", 0.2166, 0.5058, 0.7952], ["O", 0.6778, 0.3469, 0.9634], ["O", 0.6533, 0.2116, 0.8284], ["In", 0.6631, 0.6634, 0.7537], ["O", 0.1599, 0.3351, 0.6624], ["Ti", 0.6563, 0.1402, 0.6894], ["Ti", 0.3078, 0.7888, 0.8697], ["Ti", 0.1651, 0.3143, 0.7975], ["O", 0.4849, 0.8588, 0.8471], ["Ti", 0.8454, 0.8865, 0.6922], ["O", 0.0115, 0.5139, 0.9631], ["O", 0.3278, 0.6722, 0.9621], ["O", 0.2749, 0.3681, 0.8895], ["O", 0.9892, 0.3588, 0.8319], ["O", 0.6755, 0.8355, 0.6614], ["Ti", 0.8256, 0.2331, 0.8075], ["O", 0.3301, 0.1863, 0.6616], ["O", 0.8013, 0.1578, 0.6615], ["O", 0.1757, 0.8186, 0.9613], ["O", 0.8076, 0.2756, 0.7215], ["O", 0.0115, 0.0066, 0.9621], ["O", 0.5959, 0.442, 0.8094], ["O", 0.8888, 0.4184, 0.7892], ["Ti", 0.1988, 0.2704, 0.7003], ["O", 0.3319, 0.6845, 0.9053], ["Ti", 0.0746, 0.5654, 0.8107], ["O", 0.011, 0.5923, 0.7201], ["In", 0.3071, 0.9972, 0.9324], ["O", 0.2934, 0.947, 0.7398], ["O", 0.3162, 0.6516, 0.6618], ["Ti", 0.2434, 0.0875, 0.761], ["O", 0.8385, 0.171, 0.96], ["O", 0.7155, 0.4996, 0.7127], ["O", 0.5352, 0.4182, 0.9126], ["O", 0.5058, 0.4974, 0.9642], ["O", 0.7226, 0.7932, 0.7925], ["In", 0.6248, 0.062, 0.8717], ["In", 0.6482, 0.388, 0.8772], ["O", 0.5143, 0.5197, 0.6589], ["Ti", 0.2663, 0.2122, 0.8694], ["O", 0.1767, 0.6215, 0.8483], ["In", 0.3264, 0.3295, 0.9345], ["O", 0.4441, 0.253, 0.8548], ["O", 0.8895, 0.0336, 0.7196], ["O", 0.3241, 0.6588, 0.7231], ["O", 0.7293, 0.2584, 0.8929], ["O", 0.075, 0.9421, 0.7756], ["O", 0.8154, 0.5202, 0.9159], ["In", 0.5115, 0.8449, 0.9318], ["O", 0.0818, 0.3259, 0.7213], ["Ti", 0.6736, 0.5006, 0.9438], ["Ti", 0.1722, 0.6351, 0.932], ["O", 0.8109, 0.6655, 0.9638], ["O", 0.243, 0.9043, 0.851], ["O", 0.9793, 0.9928, 0.6615]]}, "structure_after_r2scan": {"lattice_angstrom": [[9.228, 5.328, 0.0], [-9.228, 5.328, 0.0], [0.0, 0.0, 43.941]], "sites_fractional": [["Si", 0.9968, 0.5007, 0.6233], ["Si", 0.166, 0.8329, 0.6249], ["Si", 0.9976, 0.998, 0.6251], ["Si", 0.1634, 0.3316, 0.6249], ["Si", 0.329, 0.664, 0.6241], ["Si", 0.3295, 0.1658, 0.6243], ["Si", 0.4992, 0.5027, 0.6244], ["Si", 0.6702, 0.8341, 0.6239], ["Si", 0.4975, 0.0006, 0.6229], ["Si", 0.6703, 0.3376, 0.6236], ["Si", 0.8322, 0.6674, 0.6223], ["Si", 0.8259, 0.1637, 0.6252], ["C", 0.165, 0.6664, 0.6097], ["C", 0.3308, 0.0002, 0.6096], ["C", 0.1637, 0.1657, 0.6105], ["C", 0.3306, 0.4984, 0.61], ["C", 0.4995, 0.8322, 0.6106], ["C", 0.4989, 0.3338, 0.6108], ["C", 0.6655, 0.6667, 0.609], ["C", 0.8336, 0.0016, 0.6101], ["C", 0.6646, 0.1679, 0.6093], ["C", 0.8333, 0.502, 0.6085], ["C", 0.9998, 0.8339, 0.6098], ["C", 0.9963, 0.3317, 0.6109], ["Si", 0.1663, 0.6666, 0.5666], ["Si", 0.3326, 0.0001, 0.5666], ["Si", 0.1658, 0.1663, 0.5669], ["Si", 0.3327, 0.4994, 0.5668], ["Si", 0.4999, 0.8327, 0.5669], ["Si", 0.4997, 0.3332, 0.5669], ["Si", 0.6663, 0.6666, 0.5663], ["Si", 0.8336, 0.0004, 0.5668], ["Si", 0.6664, 0.167, 0.5664], ["Si", 0.8334, 0.5003, 0.566], ["Si", 0.0002, 0.8337, 0.5667], ["Si", 0.9992, 0.3327, 0.5671], ["C", 0.1667, 0.5, 0.5522], ["C", 0.3333, 0.8333, 0.5522], ["C", 0.1667, 1.0, 0.5522], ["C", 0.3333, 0.3333, 0.5522], ["C", 0.5, 0.6667, 0.5522], ["C", 0.5, 0.1667, 0.5522], ["C", 0.6667, 0.5, 0.5522], ["C", 0.8333, 0.8333, 0.5522], ["C", 0.6667, 1.0, 0.5522], ["C", 0.8333, 0.3333, 0.5522], ["C", 0.0, 0.6667, 0.5522], ["C", 0.0, 0.1667, 0.5522], ["Si", 0.1667, 0.5, 0.5091], ["Si", 0.3333, 0.8333, 0.5091], ["Si", 0.1667, 1.0, 0.5091], ["Si", 0.3333, 0.3333, 0.5091], ["Si", 0.5, 0.6667, 0.5091], ["Si", 0.5, 0.1667, 0.5091], ["Si", 0.6667, 0.5, 0.5091], ["Si", 0.8333, 0.8333, 0.5091], ["Si", 0.6667, 1.0, 0.5091], ["Si", 0.8333, 0.3333, 0.5091], ["Si", 0.0, 0.6667, 0.5091], ["Si", 0.0, 0.1667, 0.5091], ["C", 0.1667, 0.6667, 0.4947], ["C", 0.3333, 0.0, 0.4947], ["C", 0.1667, 0.1667, 0.4947], ["C", 0.3333, 0.5, 0.4947], ["C", 0.5, 0.8333, 0.4947], ["C", 0.5, 0.3333, 0.4947], ["C", 0.6667, 0.6667, 0.4947], ["C", 0.8333, 0.0, 0.4947], ["C", 0.6667, 0.1667, 0.4947], ["C", 0.8333, 0.5, 0.4947], ["C", 0.0, 0.8333, 0.4947], ["C", 0.0, 0.3333, 0.4947], ["Si", 0.1667, 0.6667, 0.4517], ["Si", 0.3333, 0.0, 0.4517], ["Si", 0.1667, 0.1667, 0.4517], ["Si", 0.3333, 0.5, 0.4517], ["Si", 0.5, 0.8333, 0.4517], ["Si", 0.5, 0.3333, 0.4517], ["Si", 0.6667, 0.6667, 0.4517], ["Si", 0.8333, 0.0, 0.4517], ["Si", 0.6667, 0.1667, 0.4517], ["Si", 0.8333, 0.5, 0.4517], ["Si", 0.0, 0.8333, 0.4517], ["Si", 0.0, 0.3333, 0.4517], ["C", 1.0, 0.5, 0.4376], ["C", 0.1667, 0.8333, 0.4376], ["C", 0.0, 0.0, 0.4376], ["C", 0.1667, 0.3333, 0.4376], ["C", 0.3333, 0.6667, 0.4376], ["C", 0.3333, 0.1667, 0.4376], ["C", 0.5, 0.5, 0.4376], ["C", 0.6667, 0.8333, 0.4376], ["C", 0.5, 1.0, 0.4376], ["C", 0.6667, 0.3333, 0.4376], ["C", 0.8333, 0.6667, 0.4376], ["C", 0.8333, 0.1667, 0.4376], ["Si", 1.0, 0.5, 0.3945], ["Si", 0.1667, 0.8333, 0.3945], ["Si", 0.0, 0.0, 0.3945], ["Si", 0.1667, 0.3333, 0.3945], ["Si", 0.3333, 0.6667, 0.3945], ["Si", 0.3333, 0.1667, 0.3945], ["Si", 0.5, 0.5, 0.3945], ["Si", 0.6667, 0.8333, 0.3945], ["Si", 0.5, 1.0, 0.3945], ["Si", 0.6667, 0.3333, 0.3945], ["Si", 0.8333, 0.6667, 0.3945], ["Si", 0.8333, 0.1667, 0.3945], ["C", 0.1667, 0.6667, 0.3801], ["C", 0.3333, 0.0, 0.3801], ["C", 0.1667, 0.1667, 0.3801], ["C", 0.3333, 0.5, 0.3801], ["C", 0.5, 0.8333, 0.3801], ["C", 0.5, 0.3333, 0.3801], ["C", 0.6667, 0.6667, 0.3801], ["C", 0.8333, 0.0, 0.3801], ["C", 0.6667, 0.1667, 0.3801], ["C", 0.8333, 0.5, 0.3801], ["C", 0.0, 0.8333, 0.3801], ["C", 0.0, 0.3333, 0.3801], ["H", 0.1667, 0.6667, 0.3558], ["H", 0.3333, 0.0, 0.3558], ["H", 0.1667, 0.1667, 0.3558], ["H", 0.3333, 0.5, 0.3558], ["H", 0.5, 0.8333, 0.3558], ["H", 0.5, 0.3333, 0.3558], ["H", 0.6667, 0.6667, 0.3558], ["H", 0.8333, 0.0, 0.3558], ["H", 0.6667, 0.1667, 0.3558], ["H", 0.8333, 0.5, 0.3558], ["H", 0.0, 0.8333, 0.3558], ["H", 0.0, 0.3333, 0.3558], ["Si", 0.0026, 0.4999, 0.9999], ["Si", 0.1662, 0.8323, 0.999], ["Si", 0.0027, 0.0007, 0.9986], ["Si", 0.1707, 0.3363, 0.9981], ["Si", 0.3324, 0.6661, 0.0004], ["Si", 0.335, 0.1658, 0.9992], ["Si", 0.5029, 0.5012, 0.0011], ["Si", 0.6678, 0.8326, 0.9998], ["Si", 0.4989, 0.9971, 0.9986], ["Si", 0.6686, 0.3333, 0.0014], ["Si", 0.8341, 0.6682, 0.0009], ["Si", 0.8348, 0.1632, 0.9986], ["C", 0.1668, 0.6663, 0.0143], ["C", 0.3345, 0.9998, 0.0136], ["C", 0.1694, 0.1686, 0.013], ["C", 0.3353, 0.5007, 0.0141], ["C", 0.5007, 0.8326, 0.0137], ["C", 0.501, 0.3326, 0.0143], ["C", 0.6675, 0.6675, 0.0149], ["C", 0.8348, 0.999, 0.0136], ["C", 0.6677, 0.1647, 0.013], ["C", 0.8359, 0.5006, 0.0143], ["C", 0.0011, 0.834, 0.0138], ["C", 0.0011, 0.3315, 0.0131], ["Si", 0.1664, 0.6666, 0.0571], ["Si", 0.3334, 1.0, 0.0568], ["Si", 0.167, 0.1671, 0.0565], ["Si", 0.3335, 0.5, 0.0572], ["Si", 0.5, 0.8332, 0.057], ["Si", 0.4998, 0.3328, 0.0574], ["Si", 0.6667, 0.6671, 0.0575], ["Si", 0.8337, 0.9999, 0.0568], ["Si", 0.6667, 0.1659, 0.0568], ["Si", 0.8342, 0.5003, 0.0573], ["Si", 0.0002, 0.8336, 0.0569], ["Si", 0.0003, 0.3326, 0.0567], ["C", 0.1667, 0.5, 0.0715], ["C", 0.3333, 0.8333, 0.0715], ["C", 0.1667, 1.0, 0.0715], ["C", 0.3333, 0.3333, 0.0715], ["C", 0.5, 0.6667, 0.0715], ["C", 0.5, 0.1667, 0.0715], ["C", 0.6667, 0.5, 0.0715], ["C", 0.8333, 0.8333, 0.0715], ["C", 0.6667, 1.0, 0.0715], ["C", 0.8333, 0.3333, 0.0715], ["C", 0.0, 0.6667, 0.0715], ["C", 0.0, 0.1667, 0.0715], ["Si", 0.1667, 0.5, 0.1146], ["Si", 0.3333, 0.8333, 0.1146], ["Si", 0.1667, 1.0, 0.1146], ["Si", 0.3333, 0.3333, 0.1146], ["Si", 0.5, 0.6667, 0.1146], ["Si", 0.5, 0.1667, 0.1146], ["Si", 0.6667, 0.5, 0.1146], ["Si", 0.8333, 0.8333, 0.1146], ["Si", 0.6667, 1.0, 0.1146], ["Si", 0.8333, 0.3333, 0.1146], ["Si", 0.0, 0.6667, 0.1146], ["Si", 0.0, 0.1667, 0.1146], ["C", 0.1667, 0.6667, 0.129], ["C", 0.3333, 0.0, 0.129], ["C", 0.1667, 0.1667, 0.129], ["C", 0.3333, 0.5, 0.129], ["C", 0.5, 0.8333, 0.129], ["C", 0.5, 0.3333, 0.129], ["C", 0.6667, 0.6667, 0.129], ["C", 0.8333, 0.0, 0.129], ["C", 0.6667, 0.1667, 0.129], ["C", 0.8333, 0.5, 0.129], ["C", 0.0, 0.8333, 0.129], ["C", 0.0, 0.3333, 0.129], ["Si", 0.1667, 0.6667, 0.1719], ["Si", 0.3333, 0.0, 0.1719], ["Si", 0.1667, 0.1667, 0.1719], ["Si", 0.3333, 0.5, 0.1719], ["Si", 0.5, 0.8333, 0.1719], ["Si", 0.5, 0.3333, 0.1719], ["Si", 0.6667, 0.6667, 0.1719], ["Si", 0.8333, 0.0, 0.1719], ["Si", 0.6667, 0.1667, 0.1719], ["Si", 0.8333, 0.5, 0.1719], ["Si", 0.0, 0.8333, 0.1719], ["Si", 0.0, 0.3333, 0.1719], ["C", 1.0, 0.5, 0.1861], ["C", 0.1667, 0.8333, 0.1861], ["C", 0.0, 0.0, 0.1861], ["C", 0.1667, 0.3333, 0.1861], ["C", 0.3333, 0.6667, 0.1861], ["C", 0.3333, 0.1667, 0.1861], ["C", 0.5, 0.5, 0.1861], ["C", 0.6667, 0.8333, 0.1861], ["C", 0.5, 1.0, 0.1861], ["C", 0.6667, 0.3333, 0.1861], ["C", 0.8333, 0.6667, 0.1861], ["C", 0.8333, 0.1667, 0.1861], ["Si", 1.0, 0.5, 0.2292], ["Si", 0.1667, 0.8333, 0.2292], ["Si", 0.0, 0.0, 0.2292], ["Si", 0.1667, 0.3333, 0.2292], ["Si", 0.3333, 0.6667, 0.2292], ["Si", 0.3333, 0.1667, 0.2292], ["Si", 0.5, 0.5, 0.2292], ["Si", 0.6667, 0.8333, 0.2292], ["Si", 0.5, 1.0, 0.2292], ["Si", 0.6667, 0.3333, 0.2292], ["Si", 0.8333, 0.6667, 0.2292], ["Si", 0.8333, 0.1667, 0.2292], ["C", 0.1667, 0.6667, 0.2436], ["C", 0.3333, 0.0, 0.2436], ["C", 0.1667, 0.1667, 0.2436], ["C", 0.3333, 0.5, 0.2436], ["C", 0.5, 0.8333, 0.2436], ["C", 0.5, 0.3333, 0.2436], ["C", 0.6667, 0.6667, 0.2436], ["C", 0.8333, 0.0, 0.2436], ["C", 0.6667, 0.1667, 0.2436], ["C", 0.8333, 0.5, 0.2436], ["C", 0.0, 0.8333, 0.2436], ["C", 0.0, 0.3333, 0.2436], ["H", 0.1667, 0.6667, 0.2679], ["H", 0.3333, 0.0, 0.2679], ["H", 0.1667, 0.1667, 0.2679], ["H", 0.3333, 0.5, 0.2679], ["H", 0.5, 0.8333, 0.2679], ["H", 0.5, 0.3333, 0.2679], ["H", 0.6667, 0.6667, 0.2679], ["H", 0.8333, 0.0, 0.2679], ["H", 0.6667, 0.1667, 0.2679], ["H", 0.8333, 0.5, 0.2679], ["H", 0.0, 0.8333, 0.2679], ["H", 0.0, 0.3333, 0.2679], ["In", 0.7185, 0.3357, 0.7556], ["O", 0.8329, 0.6685, 0.6603], ["O", 0.815, 0.5302, 0.8551], ["O", 0.1681, 0.8313, 0.6618], ["O", 0.0293, 0.6511, 0.8121], ["In", 0.4984, 0.7035, 0.6894], ["Ti", 0.8419, 0.885, 0.8675], ["O", 0.1379, 0.673, 0.9083], ["O", 0.6797, 0.9018, 0.9011], ["O", 0.9604, 0.8509, 0.8393], ["O", 0.9458, 0.0722, 0.886], ["O", 0.1638, 0.1595, 0.837], ["Ti", 0.6113, 0.7906, 0.8208], ["O", 0.6753, 0.7164, 0.7116], ["O", 0.4688, 0.7573, 0.7823], ["O", 0.7192, 0.0498, 0.7719], ["Ti", 0.1203, 0.8493, 0.8224], ["O", 0.8312, 0.5711, 0.7671], ["O", 0.6633, 0.7191, 0.8516], ["O", 0.935, 0.7402, 0.7107], ["O", 0.3389, 0.3412, 0.7092], ["O", 0.2615, 0.1966, 0.7768], ["O", 0.6905, 0.3589, 0.6611], ["O", 0.2471, 0.057, 0.899], ["O", 0.0335, 0.3822, 0.9108], ["In", 0.5154, 0.3452, 0.6868], ["O", 0.1525, 0.5857, 0.772], ["O", 0.4125, 0.9019, 0.9009], ["O", 0.1858, 0.3569, 0.9606], ["O", 0.1983, 0.0609, 0.7211], ["O", 0.5692, 0.9254, 0.7108], ["In", 0.8548, 0.9783, 0.9324], ["Ti", 0.3418, 0.5773, 0.7641], ["Ti", 0.8671, 0.5513, 0.6894], ["O", 0.3065, 0.0038, 0.8085], ["In", 0.5007, 0.9359, 0.7551], ["O", 0.975, 0.1459, 0.7791], ["Ti", 0.5058, 0.1828, 0.8118], ["O", 0.8747, 0.7989, 0.8996], ["O", 0.7578, 0.9762, 0.8326], ["In", 0.0558, 0.6963, 0.7502], ["O", 0.4938, 0.0046, 0.6601], ["In", 0.7907, 0.5958, 0.8135], ["O", 0.5035, 0.1335, 0.7688], ["O", 0.3416, 0.1673, 0.9612], ["In", 0.0643, 0.2929, 0.8726], ["O", 0.6683, 0.8336, 0.9621], ["O", 0.4583, 0.5075, 0.7608], ["In", 0.1418, 0.4858, 0.6922], ["In", 0.3095, 0.9803, 0.6913], ["In", 0.9693, 0.6778, 0.8867], ["O", 0.4918, 0.9853, 0.961], ["In", 0.8334, 0.3127, 0.9332], ["O", 0.5148, 0.1572, 0.706], ["Ti", 0.8955, 0.1368, 0.7392], ["O", 0.9877, 0.5032, 0.661], ["O", 0.2232, 0.433, 0.7968], ["O", 0.6768, 0.3444, 0.9632], ["O", 0.6396, 0.1354, 0.8274], ["In", 0.675, 0.6189, 0.7507], ["O", 0.1569, 0.326, 0.6627], ["Ti", 0.6464, 0.1015, 0.6907], ["Ti", 0.2873, 0.7091, 0.872], ["Ti", 0.1483, 0.2366, 0.8003], ["O", 0.4574, 0.8027, 0.8476], ["Ti", 0.8526, 0.8387, 0.6903], ["O", 0.0089, 0.4944, 0.9623], ["O", 0.3256, 0.6637, 0.9626], ["O", 0.262, 0.3207, 0.8896], ["O", 0.9919, 0.2802, 0.829], ["O", 0.686, 0.8314, 0.6612], ["Ti", 0.8128, 0.1527, 0.806], ["O", 0.3219, 0.1662, 0.6624], ["O", 0.7957, 0.1494, 0.6621], ["O", 0.1646, 0.8293, 0.9624], ["O", 0.7802, 0.2153, 0.7246], ["O", 0.0093, 0.0069, 0.9618], ["O", 0.6176, 0.3693, 0.8013], ["O", 0.8752, 0.3444, 0.7894], ["Ti", 0.1794, 0.2064, 0.6981], ["O", 0.3328, 0.6153, 0.9053], ["Ti", 0.0681, 0.4891, 0.808], ["O", 0.9993, 0.5391, 0.7159], ["In", 0.3166, 0.9795, 0.9345], ["O", 0.289, 0.8853, 0.7388], ["O", 0.3193, 0.6536, 0.6617], ["Ti", 0.2533, 0.0308, 0.7621], ["O", 0.8318, 0.1532, 0.9606], ["O", 0.7003, 0.4577, 0.7166], ["O", 0.5372, 0.4056, 0.9113], ["O", 0.5134, 0.4964, 0.9633], ["O", 0.7021, 0.7167, 0.7945], ["In", 0.6009, 0.0077, 0.8719], ["In", 0.6521, 0.3614, 0.8783], ["O", 0.5032, 0.5113, 0.6618], ["Ti", 0.2821, 0.1803, 0.8697], ["O", 0.1645, 0.5467, 0.8487], ["In", 0.3375, 0.3339, 0.935], ["O", 0.4614, 0.2304, 0.8527], ["O", 0.8822, 0.9886, 0.7186], ["O", 0.3234, 0.6069, 0.7222], ["O", 0.7033, 0.2081, 0.894], ["O", 0.0831, 0.8794, 0.7762], ["O", 0.8156, 0.4938, 0.9145], ["In", 0.5002, 0.8109, 0.933], ["O", 0.0681, 0.276, 0.72], ["Ti", 0.6838, 0.5011, 0.942], ["Ti", 0.1672, 0.5494, 0.932], ["O", 0.8139, 0.6573, 0.9637], ["O", 0.1767, 0.8053, 0.8585], ["O", 0.9921, 0.9881, 0.663]]}, "definitions": "The barrier for holes is the channel's valence edge less the insulator's, and that for electrons is the insulator's conduction edge less the channel's. By our own rule, the glass's valence edge passes over one filled level for every 20 anions, which in oxides usually puts it 0.2 to 0.7 eV under the highest, and with nitrogen can put it further. Its conduction edge passes over up to as many empty levels that are spread over fewer than ten atoms.", "run_times": ["r²SCAN and HSE06 on the channel's crystal (8 atoms): 8 s on 16 vCPUs (Intel Xeon).", "melt, quench and vibrations of the glass with PET-MAD, 6 runs (110 atoms): 2,303 to 4,123 s each on 4 vCPUs (AMD EPYC).", "r²SCAN relaxation of the glass in the DFT code, 6 runs (110 atoms): 194 to 642 s each on 16 vCPUs (AMD EPYC).", "levels of the glass in the DFT code, once with HSE06 and twice with dielectric-dependent PBE0, 6 runs (110 atoms): 297 to 494 s each on 16 vCPUs (AMD EPYC).", "melt and quench of the insulator on the channel with PET-MAD, 10 runs (279 atoms): 996 to 2,407 s each on 16 vCPUs (AMD EPYC, Intel Xeon).", "r²SCAN relaxation of the stack in the DFT code, 10 runs (375 atoms): 235 to 937 s each on 16 vCPUs (Intel Xeon)."]}